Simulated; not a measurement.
{"series": "A molecule breaks one of a surface atom's bonds (the etchant: H₂O; the proton's relay: none; the surface: β-Si₃N₄(10-10) with 4.5 NH₂ and 4.5 NH per nm²; the site: 1; the atom's end groups at first: F; the kind of bond: one to the solid; the earlier steps' gas: HF)", "what_changes": "the number of earlier steps on that atom", "about": "These values are gathered from the members' own records, and the series may have further members that aren't given here. A pair of members is compared in the methods that have both. The methods disagree on it if two put it in opposite orders, each by more than any stated margin, and it's otherwise too close to tell if one is within that margin. Signs are counted likewise. A percentage is null where the mean size is within the margin. Agreement between methods doesn't show that they're right.", "quantities": [{"quantity": "the barrier from the lowest earlier minimum on the surface to the saddle, in eV", "methods_and_checks": ["Plane-wave PAW DFT on slabs in VASP 6.6.1, with no zero-point terms. A learned potential proposed the structures, r²SCAN+rVV10 converged them, and any other method is a single point on those. Where 17 saddles from the same search were set against experiments, mostly for small molecules on silicon and metals, r²SCAN+rVV10's energy from the gas was off by 0.38 eV on average (70% of their mean size), and too low in 16. Against seven measured activation energies of eliminations from silanes, halodisilanes and germanes in the gas, r²SCAN+rVV10 with zero-point terms was off by 0.18 eV on average (8%), and missed our mark on the changes between like reactions (0.28 eV off, or about 100% of their mean size). On those molecules ωB97M-V (7%) and CCSD(T) (5%) met our marks. The highest step of one atom's removal didn't predict the measured activation energies of eight whole etches of Si and SiO₂, and missed our mark. Three of those, all by halogens or their atoms, had a stage for which no path to a stable product was found, and the other five were off by 0.8 eV on average (about 80%). These checks, and any counts of repeated searches, are from calculations in our DFT code, another code. The quickest 26 of 28 steps that were searched afresh in both codes had the same sort of outcome, though in one a search found only a part of the path. Their r²SCAN+rVV10 barriers and other energies differed by a mean 0.018 eV (under 2%), and by at most 0.05 eV but for two reaction energies (0.13 and 0.28 eV), whose searches probably found different products. The other 2 weren't compared. RPBE has no dispersion term, so can put a state that dispersion binds, as it does a large adsorbed molecule, far too high. The methods' agreement is therefore also counted without it. A value “on a cluster” is a hybrid's on the slab, corrected to the named method on a cluster that is cut from it, and so isn't independent of that hybrid's."], "members": [{"member": "0, (*N)₃SiF, bond to *N (a back bond)", "note": "Its path reached no stable product."}, {"member": "1, (*N)₂SiF₂, bond to *N (a back bond)", "note": "A proton is held on the way by the surface's own N, so the surface helps this path as a base or a relay would. At the path's end the reacting Si also has a dative bond to a neighbouring N. ", "r²SCAN+rVV10": 1.38, "HSE06-D3(BJ)": 1.47, "rev-vdW-DF2": 1.29, "RPBE": 1.54, "ωB97M-V on a cluster": 1.52}, {"member": "2, (*N)SiF₃, bond to *N (a back bond)", "note": "Its own record lists a doubt.", "r²SCAN+rVV10": 0.78, "CCSD(T) on a cluster": 0.94, "HSE06-D3(BJ)": 0.9, "rev-vdW-DF2": 0.77, "RPBE": 0.86, "ωB97M-V on a cluster": 0.91}], "agreement": {"margin": 0.03, "all methods but RPBE and ωB97M-V on a cluster and CCSD(T) on a cluster": {"on_each_member's_sign": {"agree": 2, "disagree": 0}, "on_each_pair's_order": {"agree": 1, "disagree": 0}}, "all methods": {"on_each_member's_sign": {"agree": 2, "disagree": 0}, "on_each_pair's_order": {"agree": 1, "disagree": 0}}, "HSE06-D3(BJ) against r²SCAN+rVV10": {"on_each_member's_sign": {"agree": 2, "disagree": 0}, "on_each_pair's_order": {"agree": 1, "disagree": 0}, "mean_difference": 0.105, "mean_absolute_difference_as_percent_of_the_mean_size": 9.7, "mean_absolute_difference_in_changes_between_members_as_percent_of_their_mean_size": 5.0}, "rev-vdW-DF2 against r²SCAN+rVV10": {"on_each_member's_sign": {"agree": 2, "disagree": 0}, "on_each_pair's_order": {"agree": 1, "disagree": 0}, "mean_difference": -0.05, "mean_absolute_difference_as_percent_of_the_mean_size": 4.6, "mean_absolute_difference_in_changes_between_members_as_percent_of_their_mean_size": 13.3}, "RPBE against r²SCAN+rVV10": {"on_each_member's_sign": {"agree": 2, "disagree": 0}, "on_each_pair's_order": {"agree": 1, "disagree": 0}, "mean_difference": 0.12, "mean_absolute_difference_as_percent_of_the_mean_size": 11.1, "mean_absolute_difference_in_changes_between_members_as_percent_of_their_mean_size": 13.3}, "ωB97M-V on a cluster against r²SCAN+rVV10": {"on_each_member's_sign": {"agree": 2, "disagree": 0}, "on_each_pair's_order": {"agree": 1, "disagree": 0}, "mean_difference": 0.135, "mean_absolute_difference_as_percent_of_the_mean_size": 12.5, "mean_absolute_difference_in_changes_between_members_as_percent_of_their_mean_size": 1.7}}}, {"quantity": "the largest rise on the whole way from the reactants to the products, any desorption included, in eV", "methods_and_checks": ["Plane-wave PAW DFT on slabs in VASP 6.6.1, with no zero-point terms. A learned potential proposed the structures, r²SCAN+rVV10 converged them, and any other method is a single point on those. Where 17 saddles from the same search were set against experiments, mostly for small molecules on silicon and metals, r²SCAN+rVV10's energy from the gas was off by 0.38 eV on average (70% of their mean size), and too low in 16. Against seven measured activation energies of eliminations from silanes, halodisilanes and germanes in the gas, r²SCAN+rVV10 with zero-point terms was off by 0.18 eV on average (8%), and missed our mark on the changes between like reactions (0.28 eV off, or about 100% of their mean size). On those molecules ωB97M-V (7%) and CCSD(T) (5%) met our marks. The highest step of one atom's removal didn't predict the measured activation energies of eight whole etches of Si and SiO₂, and missed our mark. Three of those, all by halogens or their atoms, had a stage for which no path to a stable product was found, and the other five were off by 0.8 eV on average (about 80%). These checks, and any counts of repeated searches, are from calculations in our DFT code, another code. The quickest 26 of 28 steps that were searched afresh in both codes had the same sort of outcome, though in one a search found only a part of the path. Their r²SCAN+rVV10 barriers and other energies differed by a mean 0.018 eV (under 2%), and by at most 0.05 eV but for two reaction energies (0.13 and 0.28 eV), whose searches probably found different products. The other 2 weren't compared. RPBE has no dispersion term, so can put a state that dispersion binds, as it does a large adsorbed molecule, far too high. The methods' agreement is therefore also counted without it. A value “on a cluster” is a hybrid's on the slab, corrected to the named method on a cluster that is cut from it, and so isn't independent of that hybrid's."], "members": [{"member": "0, (*N)₃SiF, bond to *N (a back bond)", "note": "Its path reached no stable product."}, {"member": "1, (*N)₂SiF₂, bond to *N (a back bond)", "note": "A proton is held on the way by the surface's own N, so the surface helps this path as a base or a relay would. At the path's end the reacting Si also has a dative bond to a neighbouring N. ", "r²SCAN+rVV10": 1.38, "HSE06-D3(BJ)": 1.47, "rev-vdW-DF2": 1.29, "RPBE": 1.54, "ωB97M-V on a cluster": 1.52}, {"member": "2, (*N)SiF₃, bond to *N (a back bond)", "note": "Its own record lists a doubt.", "r²SCAN+rVV10": 1.09, "CCSD(T) on a cluster": 1.0, "HSE06-D3(BJ)": 1.1, "rev-vdW-DF2": 1.0, "RPBE": 0.86, "ωB97M-V on a cluster": 1.09}], "agreement": {"margin": 0.03, "all methods but RPBE and ωB97M-V on a cluster and CCSD(T) on a cluster": {"on_each_member's_sign": {"agree": 2, "disagree": 0}, "on_each_pair's_order": {"agree": 1, "disagree": 0}}, "all methods": {"on_each_member's_sign": {"agree": 2, "disagree": 0}, "on_each_pair's_order": {"agree": 1, "disagree": 0}}, "HSE06-D3(BJ) against r²SCAN+rVV10": {"on_each_member's_sign": {"agree": 2, "disagree": 0}, "on_each_pair's_order": {"agree": 1, "disagree": 0}, "mean_difference": 0.05, "mean_absolute_difference_as_percent_of_the_mean_size": 4.0, "mean_absolute_difference_in_changes_between_members_as_percent_of_their_mean_size": 27.6}, "rev-vdW-DF2 against r²SCAN+rVV10": {"on_each_member's_sign": {"agree": 2, "disagree": 0}, "on_each_pair's_order": {"agree": 1, "disagree": 0}, "mean_difference": -0.09, "mean_absolute_difference_as_percent_of_the_mean_size": 7.3, "mean_absolute_difference_in_changes_between_members_as_percent_of_their_mean_size": 0.0}, "RPBE against r²SCAN+rVV10": {"on_each_member's_sign": {"agree": 2, "disagree": 0}, "on_each_pair's_order": {"agree": 1, "disagree": 0}, "mean_difference": -0.035, "mean_absolute_difference_as_percent_of_the_mean_size": 15.8, "mean_absolute_difference_in_changes_between_members_as_percent_of_their_mean_size": 134.5}, "ωB97M-V on a cluster against r²SCAN+rVV10": {"on_each_member's_sign": {"agree": 2, "disagree": 0}, "on_each_pair's_order": {"agree": 1, "disagree": 0}, "mean_difference": 0.07, "mean_absolute_difference_as_percent_of_the_mean_size": 5.7, "mean_absolute_difference_in_changes_between_members_as_percent_of_their_mean_size": 48.3}}}, {"quantity": "the saddle's energy from the gas, in eV", "methods_and_checks": ["Plane-wave PAW DFT on slabs in VASP 6.6.1, with no zero-point terms. A learned potential proposed the structures, r²SCAN+rVV10 converged them, and any other method is a single point on those. Where 17 saddles from the same search were set against experiments, mostly for small molecules on silicon and metals, r²SCAN+rVV10's energy from the gas was off by 0.38 eV on average (70% of their mean size), and too low in 16. Against seven measured activation energies of eliminations from silanes, halodisilanes and germanes in the gas, r²SCAN+rVV10 with zero-point terms was off by 0.18 eV on average (8%), and missed our mark on the changes between like reactions (0.28 eV off, or about 100% of their mean size). On those molecules ωB97M-V (7%) and CCSD(T) (5%) met our marks. The highest step of one atom's removal didn't predict the measured activation energies of eight whole etches of Si and SiO₂, and missed our mark. Three of those, all by halogens or their atoms, had a stage for which no path to a stable product was found, and the other five were off by 0.8 eV on average (about 80%). These checks, and any counts of repeated searches, are from calculations in our DFT code, another code. The quickest 26 of 28 steps that were searched afresh in both codes had the same sort of outcome, though in one a search found only a part of the path. Their r²SCAN+rVV10 barriers and other energies differed by a mean 0.018 eV (under 2%), and by at most 0.05 eV but for two reaction energies (0.13 and 0.28 eV), whose searches probably found different products. The other 2 weren't compared. RPBE has no dispersion term, so can put a state that dispersion binds, as it does a large adsorbed molecule, far too high. The methods' agreement is therefore also counted without it. A value “on a cluster” is a hybrid's on the slab, corrected to the named method on a cluster that is cut from it, and so isn't independent of that hybrid's."], "members": [{"member": "0, (*N)₃SiF, bond to *N (a back bond)", "note": "Its path reached no stable product."}, {"member": "1, (*N)₂SiF₂, bond to *N (a back bond)", "note": "A proton is held on the way by the surface's own N, so the surface helps this path as a base or a relay would. At the path's end the reacting Si also has a dative bond to a neighbouring N. ", "r²SCAN+rVV10": 0.67, "HSE06-D3(BJ)": 0.8, "rev-vdW-DF2": 0.62, "RPBE": 1.25, "ωB97M-V on a cluster": 0.87}, {"member": "2, (*N)SiF₃, bond to *N (a back bond)", "note": "Its own record lists a doubt.", "r²SCAN+rVV10": 0.12, "CCSD(T) on a cluster": 0.34, "HSE06-D3(BJ)": 0.28, "rev-vdW-DF2": 0.15, "RPBE": 0.66, "ωB97M-V on a cluster": 0.29}], "agreement": {"margin": 0.03, "all methods but RPBE and ωB97M-V on a cluster and CCSD(T) on a cluster": {"on_each_member's_sign": {"agree": 2, "disagree": 0}, "on_each_pair's_order": {"agree": 1, "disagree": 0}}, "all methods": {"on_each_member's_sign": {"agree": 2, "disagree": 0}, "on_each_pair's_order": {"agree": 1, "disagree": 0}}, "HSE06-D3(BJ) against r²SCAN+rVV10": {"on_each_member's_sign": {"agree": 2, "disagree": 0}, "on_each_pair's_order": {"agree": 1, "disagree": 0}, "mean_difference": 0.145, "mean_absolute_difference_as_percent_of_the_mean_size": 36.7, "mean_absolute_difference_in_changes_between_members_as_percent_of_their_mean_size": 5.5}, "rev-vdW-DF2 against r²SCAN+rVV10": {"on_each_member's_sign": {"agree": 2, "disagree": 0}, "on_each_pair's_order": {"agree": 1, "disagree": 0}, "mean_difference": -0.01, "mean_absolute_difference_as_percent_of_the_mean_size": 10.1, "mean_absolute_difference_in_changes_between_members_as_percent_of_their_mean_size": 14.5}, "RPBE against r²SCAN+rVV10": {"on_each_member's_sign": {"agree": 2, "disagree": 0}, "on_each_pair's_order": {"agree": 1, "disagree": 0}, "mean_difference": 0.56, "mean_absolute_difference_as_percent_of_the_mean_size": 141.8, "mean_absolute_difference_in_changes_between_members_as_percent_of_their_mean_size": 7.3}, "ωB97M-V on a cluster against r²SCAN+rVV10": {"on_each_member's_sign": {"agree": 2, "disagree": 0}, "on_each_pair's_order": {"agree": 1, "disagree": 0}, "mean_difference": 0.185, "mean_absolute_difference_as_percent_of_the_mean_size": 46.8, "mean_absolute_difference_in_changes_between_members_as_percent_of_their_mean_size": 5.5}}}, {"quantity": "the adsorption energy, in eV", "methods_and_checks": ["Plane-wave PAW DFT on slabs in VASP 6.6.1, with no zero-point terms. A learned potential proposed the structures, r²SCAN+rVV10 converged them, and any other method is a single point on those. Where 17 saddles from the same search were set against experiments, mostly for small molecules on silicon and metals, r²SCAN+rVV10's energy from the gas was off by 0.38 eV on average (70% of their mean size), and too low in 16. Against seven measured activation energies of eliminations from silanes, halodisilanes and germanes in the gas, r²SCAN+rVV10 with zero-point terms was off by 0.18 eV on average (8%), and missed our mark on the changes between like reactions (0.28 eV off, or about 100% of their mean size). On those molecules ωB97M-V (7%) and CCSD(T) (5%) met our marks. The highest step of one atom's removal didn't predict the measured activation energies of eight whole etches of Si and SiO₂, and missed our mark. Three of those, all by halogens or their atoms, had a stage for which no path to a stable product was found, and the other five were off by 0.8 eV on average (about 80%). These checks, and any counts of repeated searches, are from calculations in our DFT code, another code. The quickest 26 of 28 steps that were searched afresh in both codes had the same sort of outcome, though in one a search found only a part of the path. Their r²SCAN+rVV10 barriers and other energies differed by a mean 0.018 eV (under 2%), and by at most 0.05 eV but for two reaction energies (0.13 and 0.28 eV), whose searches probably found different products. The other 2 weren't compared. RPBE has no dispersion term, so can put a state that dispersion binds, as it does a large adsorbed molecule, far too high. The methods' agreement is therefore also counted without it. A value “on a cluster” is a hybrid's on the slab, corrected to the named method on a cluster that is cut from it, and so isn't independent of that hybrid's."], "members": [{"member": "0, (*N)₃SiF, bond to *N (a back bond)", "r²SCAN+rVV10": -0.67, "CCSD(T) on a cluster": -0.63, "HSE06-D3(BJ)": -0.65, "rev-vdW-DF2": -0.65, "RPBE": -0.31, "ωB97M-V on a cluster": -0.64}, {"member": "1, (*N)₂SiF₂, bond to *N (a back bond)", "r²SCAN+rVV10": -0.71, "HSE06-D3(BJ)": -0.68, "rev-vdW-DF2": -0.67, "RPBE": -0.3, "ωB97M-V on a cluster": -0.65}, {"member": "2, (*N)SiF₃, bond to *N (a back bond)", "note": "Its own record lists a doubt.", "r²SCAN+rVV10": -0.65, "CCSD(T) on a cluster": -0.6, "HSE06-D3(BJ)": -0.63, "rev-vdW-DF2": -0.62, "RPBE": -0.21, "ωB97M-V on a cluster": -0.62}], "agreement": {"margin": 0.03, "all methods but CCSD(T) on a cluster and RPBE and ωB97M-V on a cluster": {"on_each_member's_sign": {"agree": 3, "disagree": 0}, "on_each_pair's_order": {"agree": 1, "disagree": 0, "too_close_to_tell": 2}}, "all methods": {"on_each_member's_sign": {"agree": 3, "disagree": 0}, "on_each_pair's_order": {"agree": 0, "disagree": 0, "too_close_to_tell": 3}}, "HSE06-D3(BJ) against r²SCAN+rVV10": {"on_each_member's_sign": {"agree": 3, "disagree": 0}, "on_each_pair's_order": {"agree": 1, "disagree": 0, "too_close_to_tell": 2}, "mean_difference": 0.0233, "mean_absolute_difference_as_percent_of_the_mean_size": 3.4, "mean_absolute_difference_in_changes_between_members_as_percent_of_their_mean_size": 16.7}, "rev-vdW-DF2 against r²SCAN+rVV10": {"on_each_member's_sign": {"agree": 3, "disagree": 0}, "on_each_pair's_order": {"agree": 1, "disagree": 0, "too_close_to_tell": 2}, "mean_difference": 0.03, "mean_absolute_difference_as_percent_of_the_mean_size": 4.4, "mean_absolute_difference_in_changes_between_members_as_percent_of_their_mean_size": 33.3}, "RPBE against r²SCAN+rVV10": {"on_each_member's_sign": {"agree": 3, "disagree": 0}, "on_each_pair's_order": {"agree": 1, "disagree": 0, "too_close_to_tell": 2}, "mean_difference": 0.403, "mean_absolute_difference_as_percent_of_the_mean_size": 59.6, "mean_absolute_difference_in_changes_between_members_as_percent_of_their_mean_size": 133.3}, "ωB97M-V on a cluster against r²SCAN+rVV10": {"on_each_member's_sign": {"agree": 3, "disagree": 0}, "on_each_pair's_order": {"agree": 0, "disagree": 0, "too_close_to_tell": 3}, "mean_difference": 0.04, "mean_absolute_difference_as_percent_of_the_mean_size": 5.9, "mean_absolute_difference_in_changes_between_members_as_percent_of_their_mean_size": 50.0}, "CCSD(T) on a cluster against r²SCAN+rVV10": {"on_each_member's_sign": {"agree": 2, "disagree": 0}, "on_each_pair's_order": {"agree": 0, "disagree": 0, "too_close_to_tell": 1}, "mean_difference": 0.045, "mean_absolute_difference_as_percent_of_the_mean_size": 6.8, "mean_absolute_difference_in_changes_between_members_as_percent_of_their_mean_size": null}}}, {"quantity": "the reaction energy, in eV", "methods_and_checks": ["Plane-wave PAW DFT on slabs in VASP 6.6.1, with no zero-point terms. A learned potential proposed the structures, r²SCAN+rVV10 converged them, and any other method is a single point on those. Where 17 saddles from the same search were set against experiments, mostly for small molecules on silicon and metals, r²SCAN+rVV10's energy from the gas was off by 0.38 eV on average (70% of their mean size), and too low in 16. Against seven measured activation energies of eliminations from silanes, halodisilanes and germanes in the gas, r²SCAN+rVV10 with zero-point terms was off by 0.18 eV on average (8%), and missed our mark on the changes between like reactions (0.28 eV off, or about 100% of their mean size). On those molecules ωB97M-V (7%) and CCSD(T) (5%) met our marks. The highest step of one atom's removal didn't predict the measured activation energies of eight whole etches of Si and SiO₂, and missed our mark. Three of those, all by halogens or their atoms, had a stage for which no path to a stable product was found, and the other five were off by 0.8 eV on average (about 80%). These checks, and any counts of repeated searches, are from calculations in our DFT code, another code. The quickest 26 of 28 steps that were searched afresh in both codes had the same sort of outcome, though in one a search found only a part of the path. Their r²SCAN+rVV10 barriers and other energies differed by a mean 0.018 eV (under 2%), and by at most 0.05 eV but for two reaction energies (0.13 and 0.28 eV), whose searches probably found different products. The other 2 weren't compared. RPBE has no dispersion term, so can put a state that dispersion binds, as it does a large adsorbed molecule, far too high. The methods' agreement is therefore also counted without it. A value “on a cluster” is a hybrid's on the slab, corrected to the named method on a cluster that is cut from it, and so isn't independent of that hybrid's."], "members": [{"member": "0, (*N)₃SiF, bond to *N (a back bond)", "note": "Its path reached no stable product."}, {"member": "1, (*N)₂SiF₂, bond to *N (a back bond)", "note": "It's to the lowest product found, which is at another bond or site than the path. The path's own is -0.71 eV in r²SCAN+rVV10. The lowest product also has Si79–N103 formed, which its energy includes.", "r²SCAN+rVV10": -0.85, "HSE06-D3(BJ)": -0.79, "rev-vdW-DF2": -0.68, "RPBE": -0.26}, {"member": "2, (*N)SiF₃, bond to *N (a back bond)", "note": "Its own record lists a doubt.", "r²SCAN+rVV10": -0.05, "CCSD(T) on a cluster": -0.08, "HSE06-D3(BJ)": 0.07, "rev-vdW-DF2": -0.05, "RPBE": -0.71, "ωB97M-V on a cluster": 0.02}], "agreement": {"margin": 0.03, "all methods but RPBE and CCSD(T) on a cluster and ωB97M-V on a cluster": {"on_each_member's_sign": {"agree": 1, "disagree": 1}, "on_each_pair's_order": {"agree": 1, "disagree": 0}}, "all methods": {"on_each_member's_sign": {"agree": 1, "disagree": 1}, "on_each_pair's_order": {"agree": 0, "disagree": 1}}, "HSE06-D3(BJ) against r²SCAN+rVV10": {"on_each_member's_sign": {"agree": 1, "disagree": 1}, "on_each_pair's_order": {"agree": 1, "disagree": 0}, "mean_difference": 0.09, "mean_absolute_difference_as_percent_of_the_mean_size": 20.0, "mean_absolute_difference_in_changes_between_members_as_percent_of_their_mean_size": 7.5}, "rev-vdW-DF2 against r²SCAN+rVV10": {"on_each_member's_sign": {"agree": 2, "disagree": 0}, "on_each_pair's_order": {"agree": 1, "disagree": 0}, "mean_difference": 0.085, "mean_absolute_difference_as_percent_of_the_mean_size": 18.9, "mean_absolute_difference_in_changes_between_members_as_percent_of_their_mean_size": 21.2}, "RPBE against r²SCAN+rVV10": {"on_each_member's_sign": {"agree": 2, "disagree": 0}, "on_each_pair's_order": {"agree": 0, "disagree": 1}, "mean_difference": -0.035, "mean_absolute_difference_as_percent_of_the_mean_size": 138.9, "mean_absolute_difference_in_changes_between_members_as_percent_of_their_mean_size": 156.2}}}]}